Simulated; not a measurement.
{"formula": "MnSO4", "space_group": "Pmn2_1", "property": "refractive index and optical absorption", "method": {"name": "r²SCAN+U by independent particles, moved to HSE06's gap, without excitons, local fields, phonons or spin–orbit coupling", "program": "dft", "known_error": "We have no test on magnets, and in our tests on 54 other crystals with direct gaps over 1.2 eV, it missed the refractive index measured below the gap by 3% on average."}, "notes": ["In a magnet one shift for all transitions is crude, and those within an ion's own shell, which colour many such crystals, are missing.", "The onsets share the error of HSE06's gap. We have no test on such salts of divalent manganese, and in our tests on ten ionic halides without moments, to which it gave 4 to 6 eV, HSE06 was 1.1 to 2.6 eV narrower than the measured band gap.", "The remaining notes are on the crystal's structure and ground state.", "In our tests on oxides of divalent Mn or Ni, the gap in r²SCAN with a U was mostly too narrow, by up to 1.8 eV.", "r²SCAN+U can choose the wrong magnetic order, or give one to a crystal that really has none."], "values": {"refractive_index_at_long_wavelengths": 1.69, "electronic_permittivity": 2.86, "refractive_index_at_589_nm": 1.71, "refractive_index_at_589_nm_by_polarisation": {"along a": 1.69, "along b": 1.71, "along c": 1.71}, "birefringence_at_long_wavelengths": 0.02, "birefringence_at_589_nm": 0.02, "abbe_number": 68, "onset_of_direct_absorption_at_1_per_μm_eV": 6.55, "onset_above_band_gap_eV": 0.44, "onset_of_direct_absorption_at_10_per_μm_eV": 6.87, "direct_absorption_at_589_nm_per_μm": 0, "efficiency_of_an_ideal_solar_cell_0.5_μm_thick_by_direct_absorption_percent": 0.0}, "structure": {"cell": {"a": 6.218, "b": 4.739, "c": 4.711}, "sites": [["Mn", "2a", 0, 0.099, 0], ["S", "2a", 0, 0.6669, 0.4481], ["O", "2a", 0, 0.3694, 0.3668], ["O", "2a", 0, 0.6967, 0.7582], ["O", "4b", 0.1899, 0.8155, 0.3218]], "relaxed_in": "r²SCAN+U (U = 1.7 eV on Mn)", "starting_structure": "a calculated one from the Open Quantum Materials Database"}, "ground_state": {"method": "r²SCAN+U", "program": "dft", "energy_above_hull_meV_per_atom": 11, "magnetic_order": "antiferromagnetic"}, "notes_on_the_results": {"notes": ["Every transition is moved up by 1.14 eV, which makes the least direct gap 6.36 eV, as in HSE06. The band gap in HSE06 is 6.11 eV, and without phonons nothing is absorbed between the two.", "The transition across r²SCAN+U's least direct gap is forbidden or nearly so: its Kane energy 2|p|²/m is under 0.01 eV. The first transition at that point whose mean Kane energy is 1 eV or more lies 2.05 eV higher.", "Some polarisation reaches 1 per μm at 6.48 eV, and at 6.57 eV all of them do, a spread of 0.08 eV. By axis, it is first reached at 6.48 eV along a, 6.57 eV along b and 6.56 eV along c.", "Up to 13 eV, the mean ε₂, smoothed by 0.1 eV, has peaks of 1.3 at 7.6 eV and 3.8 at 11.7 eV.", "The remaining notes are on the crystal's structure and ground state.", "The crystal lies 11 meV per atom above another structure of this formula, a measured one (COD 1538523) in space group Cmcm."]}, "run_times": {"this_property": ["HSE06 single point with band energies (24 atoms, 16 k-points, bands at 10 k-points, spin-polarised): 54 s on 16 vCPUs (AMD EPYC).", "r²SCAN+U single point with independent-particle optics (24 atoms, 140 k-points, 70-point k-mesh for the optics, 174 bands, k·p interpolation between the k-points, spin-polarised): 87 s on 16 vCPUs (AMD EPYC).", "r²SCAN+U single point with independent-particle optics (24 atoms, 140 k-points, 1 k-point for the optics, 62 empty bands, spin-polarised): 35 s on 16 vCPUs (AMD EPYC).", "Together these used 47 vCPU-minutes."]}}